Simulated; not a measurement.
{"material": "amorphous Ti₀.₇Ca₀.₃O₁.₇ on Si₃Ge", "family": "amorphous insulators on silicon, germanium and other cubic channels", "design": {"channel": "Si3Ge", "host": "Ti", "guest": "Ca", "share": 0.3, "nitrogen": 0}, "what": "one periodic stack of amorphous Ti₀.₇Ca₀.₃O₁.₇ and Si₃Ge(001), with two interfaces", "formula": "Ca13Ti31Ge24O91Si64", "method": "A stack is periodic, with two abrupt interfaces on Si₃Ge(001), and has no native oxide, interlayer, hydrogen or fixed charge. The insulator has just enough extra anions to take the electrons of the faces' cut bonds. The channel is an unstrained, ordered cell of eight atoms, and not a random alloy. The insulator was melted and quenched between the faces by the learned potential PET-MAD, with every mass set to 25 u, under restraints that keep the channel whole, its back bonds free of anions, the anions apart and the film unpolarised. Then r²SCAN relaxed it for up to about eight steps at one k-point, with the channel's inner planes held, and lined up the two sides by the potentials at their atoms. The insulator's edges are medians over 6 cells of the glass alone, which PET-MAD quenched and r²SCAN relaxed. They are from PBE0 with 1/ε∞ of exact exchange, in one snapshot of PET-MAD's zero-point and 300 K vibrations. The channel's edges are HSE06's at r²SCAN's lattice, with the valence edge raised as spin–orbit coupling raises r²SCAN's. The code is our DFT code, but for the channel's lattice and spin–orbit shift and the glass's ε∞, which are VASP's.", "check_against_measurements": {"summary": "This method failed its check, against internal photoemission from one group on 12 channels and photoemission from seven groups on silicon. Between channels, a change in the insulator's conduction edge over the channel's valence edge was 0.68 eV off (root mean square), where 0.5 was allowed and predicting no change gives 0.70. A change of insulator was 0.69 eV off for electrons, against 0.64, and 0.87 for holes, against 0.92. Without silica, both were about twice as far off as predicting no change. Against internal photoemission, the conduction edges of insulators other than silica lay 0.5 eV too low on silicon, on average, and 0.5 eV too high on germanium. Barriers for holes were 0.7 eV too high on average, and Al₂O₃'s and HfO₂'s on silicon 0.9 to 2.3 eV too high. Nine of the alloy channels weren't compared, SiGe among them. The channel's gap, which the barrier for electrons subtracts, is unchecked, as are the density, the permittivity and the bonds.", "properties": {}}, "caveats": ["The potential feels no long-range field, and it sets where the ions near the interface end up, and so the interface's dipole. Melting eight pairs again in r²SCAN moved their mean barriers by up to 0.7 eV, and the standard errors leave that out.", "A stack has a gap if r²SCAN gives it over 0.3 eV at its one k-point. The others are averaged in, and the mean is unsound if they are the majority.", "By our own rule, a cell is partly crystallised if its cations' strongest Bragg peak is over half a perfect crystal's. Glassy ones have 0.15 to 0.4 of it, and some lie between.", "The hybrid's gaps of these glasses can miss those of real films by about 2 eV either way. Silica's is 9.9 eV against a measured 8.9 (Afanas'ev and Stesmans, 2000)."], "against_photoemission": "This very pair wasn't compared. In the check's TiO₂ on Si, the barrier for holes is 1.13 eV above one group's measured value. This design may miss by another amount.", "this_stack": {"electron_barrier_ev": 0.9, "hole_barrier_ev": 3.291, "r2scan_gap_at_one_k_point_ev": 0.035}, "mean_of_all_stacks": {"electron_barrier_ev": 1.0, "hole_barrier_ev": 3.19, "percent_with_a_gap": 80.0}, "partly_crystallised": false, "strongest_bragg_peak_of_the_cations": 0.198, "mean_atom_of_the_channel_faces": {"bonds_to_insulator_anions": 2.0, "bonds_to_insulator_cations": 0.062, "bonds_along_the_face": 0.0, "share_with_under_four_bonds": 0.062}, "largest_force_left_ev_angstrom": 0.085, "quench_ps": 14.4, "structure_from_learned_potential": {"lattice_angstrom": [[10.99, 0.0, 0.0], [0.0, 10.99, 0.0], [0.0, 0.0, 31.286]], "sites_fractional": [["Si", 0.0173, 0.0153, 0.4393], ["Si", 0.224, 0.2255, 0.4421], ["Si", 0.0249, 0.5275, 0.4373], ["Si", 0.2292, 0.7374, 0.4454], ["Si", 0.5183, 0.0385, 0.4437], ["Si", 0.7342, 0.2351, 0.4398], ["Si", 0.5165, 0.528, 0.4432], ["Si", 0.7419, 0.7168, 0.4474], ["Ge", 0.1286, 0.3759, 0.397], ["Si", 0.3759, 0.1324, 0.3976], ["Ge", 0.1225, 0.8695, 0.3969], ["Si", 0.3776, 0.6359, 0.3993], ["Ge", 0.6218, 0.3812, 0.3987], ["Si", 0.8744, 0.1249, 0.3966], ["Ge", 0.6275, 0.8741, 0.4048], ["Si", 0.8767, 0.6288, 0.3959], ["Si", 0.9985, 0.2513, 0.3524], ["Ge", 0.2525, 0.9999, 0.3529], ["Si", 0.9983, 0.7507, 0.3511], ["Ge", 0.257, 0.5045, 0.3528], ["Si", 0.5003, 0.2536, 0.3527], ["Ge", 0.7489, 0.9966, 0.3534], ["Si", 0.5013, 0.7568, 0.3542], ["Ge", 0.752, 0.4998, 0.3521], ["Si", 0.1236, 0.1264, 0.3074], ["Si", 0.3764, 0.3736, 0.3074], ["Si", 0.1236, 0.6264, 0.3074], ["Si", 0.3764, 0.8736, 0.3074], ["Si", 0.6236, 0.1264, 0.3074], ["Si", 0.8764, 0.3736, 0.3074], ["Si", 0.6236, 0.6264, 0.3074], ["Si", 0.8764, 0.8736, 0.3074], ["Si", 0.9986, 0.0014, 0.2644], ["Si", 0.2514, 0.2486, 0.2644], ["Si", 0.9986, 0.5014, 0.2644], ["Si", 0.2514, 0.7486, 0.2644], ["Si", 0.4986, 0.0014, 0.2644], ["Si", 0.7514, 0.2486, 0.2644], ["Si", 0.4986, 0.5014, 0.2644], ["Si", 0.7514, 0.7486, 0.2644], ["Ge", 0.1236, 0.3736, 0.2205], ["Si", 0.3764, 0.1264, 0.2205], ["Ge", 0.1236, 0.8736, 0.2205], ["Si", 0.3764, 0.6264, 0.2205], ["Ge", 0.6236, 0.3736, 0.2205], ["Si", 0.8764, 0.1264, 0.2205], ["Ge", 0.6236, 0.8736, 0.2205], ["Si", 0.8764, 0.6264, 0.2205], ["Si", 0.9986, 0.2486, 0.1756], ["Ge", 0.2514, 0.0014, 0.1756], ["Si", 0.9986, 0.7486, 0.1756], ["Ge", 0.2514, 0.5014, 0.1756], ["Si", 0.4986, 0.2486, 0.1756], ["Ge", 0.7514, 0.0014, 0.1756], ["Si", 0.4986, 0.7486, 0.1756], ["Ge", 0.7514, 0.5014, 0.1756], ["Si", 0.1236, 0.1264, 0.1317], ["Si", 0.3764, 0.3736, 0.1317], ["Si", 0.1236, 0.6264, 0.1317], ["Si", 0.3764, 0.8736, 0.1317], ["Si", 0.6236, 0.1264, 0.1317], ["Si", 0.8764, 0.3736, 0.1317], ["Si", 0.6236, 0.6264, 0.1317], ["Si", 0.8764, 0.8736, 0.1317], ["Si", 0.9996, 0.0067, 0.0903], ["Si", 0.2568, 0.2468, 0.0889], ["Si", 0.9925, 0.5066, 0.086], ["Si", 0.2474, 0.7539, 0.0888], ["Si", 0.5007, 0.9963, 0.0896], ["Si", 0.75, 0.2562, 0.0868], ["Si", 0.5012, 0.4972, 0.086], ["Si", 0.7531, 0.7459, 0.0893], ["Ge", 0.1205, 0.3678, 0.0486], ["Si", 0.3915, 0.1287, 0.0451], ["Ge", 0.1229, 0.8841, 0.0454], ["Si", 0.3736, 0.6318, 0.0469], ["Ge", 0.6296, 0.3759, 0.0363], ["Si", 0.8878, 0.1375, 0.0462], ["Ge", 0.6073, 0.8505, 0.0475], ["Si", 0.8681, 0.6344, 0.0386], ["Si", 0.0333, 0.233, 0.997], ["Ge", 0.2499, 0.0232, 0.9991], ["Si", 0.9678, 0.8037, 0.0001], ["Ge", 0.246, 0.4963, 0.0041], ["Si", 0.5435, 0.1998, 0.9957], ["Ge", 0.7495, 0.9934, 0.0163], ["Si", 0.4789, 0.7224, 0.9884], ["Ge", 0.7279, 0.5239, 0.9835], ["O", 0.4982, 0.1872, 0.8586], ["O", 0.1373, 0.1328, 0.9844], ["O", 0.4388, 0.484, 0.5837], ["O", 0.0393, 0.688, 0.8871], ["O", 0.4139, 0.6107, 0.8057], ["O", 0.5556, 0.9846, 0.57], ["O", 0.2194, 0.5379, 0.75], ["Ca", 0.8939, 0.556, 0.6745], ["Ti", 0.3986, 0.8536, 0.9189], ["O", 0.5997, 0.6275, 0.6433], ["Ti", 0.1629, 0.6908, 0.9278], ["O", 0.8829, 0.9983, 0.7912], ["Ca", 0.0222, 0.7768, 0.5187], ["O", 0.8947, 0.9088, 0.7063], ["O", 0.0727, 0.1633, 0.7699], ["O", 0.1041, 0.9188, 0.7408], ["Ca", 0.6401, 0.2715, 0.799], ["O", 0.2441, 0.2647, 0.4914], ["O", 0.5728, 0.6124, 0.9754], ["Ti", 0.8605, 0.2957, 0.7335], ["Ti", 0.342, 0.1618, 0.7256], ["Ca", 0.2968, 0.4601, 0.5272], ["Ti", 0.9371, 0.3341, 0.5145], ["Ti", 0.4766, 0.322, 0.5954], ["O", 0.2557, 0.5849, 0.8818], ["O", 0.2698, 0.1561, 0.8733], ["O", 0.2068, 0.057, 0.567], ["Ti", 0.8941, 0.0526, 0.8476], ["O", 0.2555, 0.7999, 0.4906], ["O", 0.0099, 0.5093, 0.8005], ["O", 0.443, 0.2665, 0.6475], ["O", 0.0721, 0.9738, 0.6499], ["O", 0.334, 0.9461, 0.7224], ["O", 0.4425, 0.4756, 0.4821], ["Ti", 0.2615, 0.921, 0.7781], ["Ti", 0.5955, 0.2513, 0.678], ["Ca", 0.8151, 0.7849, 0.7617], ["Ti", 0.0573, 0.8177, 0.849], ["Ca", 0.1568, 0.3658, 0.6996], ["O", 0.8567, 0.3001, 0.793], ["O", 0.604, 0.7478, 0.7625], ["O", 0.5141, 0.7363, 0.5612], ["O", 0.1448, 0.6874, 0.5727], ["Ca", 0.8706, 0.0351, 0.6467], ["O", 0.145, 0.9673, 0.8243], ["Ti", 0.3474, 0.843, 0.6719], ["Ti", 0.5924, 0.662, 0.7029], ["O", 0.9728, 0.4068, 0.8722], ["Ca", 0.3666, 0.8927, 0.5475], ["O", 0.9558, 0.7442, 0.8123], ["O", 0.1427, 0.5587, 0.9629], ["O", 0.001, 0.3125, 0.9573], ["O", 0.065, 0.788, 0.9616], ["Ti", 0.3167, 0.6952, 0.8459], ["Ti", 0.1614, 0.1347, 0.8215], ["Ca", 0.6974, 0.8271, 0.5473], ["O", 0.3388, 0.6966, 0.6287], ["O", 0.0995, 0.3839, 0.5495], ["O", 0.1869, 0.7419, 0.8051], ["O", 0.9053, 0.9035, 0.5663], ["O", 0.9534, 0.9252, 0.8758], ["O", 0.489, 0.5374, 0.7234], ["O", 0.0119, 0.182, 0.5248], ["O", 0.6943, 0.3159, 0.7237], ["Ti", 0.4079, 0.1234, 0.9052], ["O", 0.3655, 0.3785, 0.8844], ["Ti", 0.5736, 0.714, 0.8206], ["O", 0.3027, 0.1017, 0.7831], ["O", 0.4594, 0.373, 0.7998], ["O", 0.9089, 0.1499, 0.7091], ["Ti", 0.9829, 0.0371, 0.7463], ["O", 0.8091, 0.7474, 0.4917], ["Ti", 0.5948, 0.0895, 0.5324], ["O", 0.3334, 0.4179, 0.9675], ["O", 0.1861, 0.3174, 0.8233], ["Ti", 0.4805, 0.6365, 0.604], ["Ti", 0.1911, 0.0678, 0.6322], ["Ca", 0.5299, 0.9373, 0.7463], ["O", 0.7448, 0.0976, 0.8653], ["O", 0.9645, 0.4099, 0.7194], ["O", 0.1265, 0.1147, 0.4444], ["O", 0.9991, 0.6857, 0.7287], ["O", 0.8682, 0.3802, 0.5642], ["O", 0.1051, 0.4906, 0.6362], ["Ti", 0.3838, 0.4858, 0.7622], ["Ti", 0.3616, 0.2938, 0.8399], ["O", 0.1208, 0.6315, 0.4577], ["Ti", 0.09, 0.6267, 0.7729], ["O", 0.6542, 0.8605, 0.8365], ["O", 0.0107, 0.1725, 0.8503], ["O", 0.4737, 0.2096, 0.95], ["O", 0.7506, 0.6484, 0.7098], ["Ti", 0.0259, 0.3691, 0.6033], ["O", 0.6294, 0.6208, 0.4565], ["O", 0.6202, 0.1467, 0.4562], ["O", 0.6536, 0.1027, 0.9876], ["O", 0.1097, 0.2278, 0.6113], ["O", 0.888, 0.3457, 0.6395], ["O", 0.9784, 0.9642, 0.486], ["O", 0.2415, 0.8164, 0.8886], ["O", 0.5055, 0.8087, 0.6872], ["O", 0.1995, 0.7647, 0.6822], ["Ti", 0.0073, 0.3477, 0.8233], ["O", 0.5144, 0.8478, 0.9625], ["O", 0.6049, 0.0715, 0.7928], ["O", 0.7394, 0.0176, 0.5163], ["O", 0.4812, 0.9771, 0.8884], ["O", 0.4718, 0.0154, 0.493], ["O", 0.9692, 0.4654, 0.4798], ["O", 0.3235, 0.9591, 0.6317], ["O", 0.3924, 0.8624, 0.8024], ["Ca", 0.1568, 0.3837, 0.9155], ["O", 0.6366, 0.3689, 0.6303], ["Ti", 0.6081, 0.017, 0.8455], ["Ti", 0.0366, 0.8224, 0.6914], ["Ca", 0.4439, 0.5302, 0.9207], ["Ti", 0.7615, 0.28, 0.6053], ["O", 0.681, 0.6063, 0.8348], ["O", 0.8398, 0.1383, 0.5836], ["Ca", 0.8794, 0.5884, 0.8566], ["Ti", 0.1557, 0.6606, 0.6265], ["O", 0.3189, 0.9972, 0.9467], ["O", 0.3501, 0.7073, 0.9548], ["O", 0.3333, 0.276, 0.567], ["O", 0.4629, 0.7311, 0.8761], ["O", 0.504, 0.1419, 0.7146], ["O", 0.0008, 0.7206, 0.6446], ["O", 0.7026, 0.1592, 0.6506], ["O", 0.3286, 0.3235, 0.7347], ["Ti", 0.8948, 0.0404, 0.5371], ["O", 0.2262, 0.1565, 0.6829], ["Ti", 0.1837, 0.2101, 0.5482], ["O", 0.806, 0.2758, 0.4829], ["O", 0.6026, 0.2388, 0.563], ["O", 0.86, 0.8983, 0.9866]]}, "structure_after_r2scan": {"lattice_angstrom": [[10.99, 0.0, 0.0], [0.0, 10.99, 0.0], [0.0, 0.0, 31.286]], "sites_fractional": [["Si", 0.0162, 0.0127, 0.4376], ["Si", 0.2225, 0.2221, 0.4401], ["Si", 0.0225, 0.5252, 0.4365], ["Si", 0.2284, 0.7348, 0.4441], ["Si", 0.5177, 0.035, 0.4417], ["Si", 0.7343, 0.2304, 0.4381], ["Si", 0.5148, 0.5259, 0.4414], ["Si", 0.7397, 0.714, 0.4455], ["Ge", 0.1267, 0.3745, 0.3964], ["Si", 0.3756, 0.1306, 0.3966], ["Ge", 0.1223, 0.8679, 0.3955], ["Si", 0.3764, 0.635, 0.398], ["Ge", 0.6224, 0.3787, 0.3979], ["Si", 0.8738, 0.1224, 0.3951], ["Ge", 0.6266, 0.8722, 0.404], ["Si", 0.8757, 0.627, 0.395], ["Si", 0.9979, 0.2501, 0.352], ["Ge", 0.2522, 0.9995, 0.3523], ["Si", 0.9973, 0.7489, 0.3506], ["Ge", 0.2559, 0.5038, 0.3525], ["Si", 0.5, 0.2524, 0.3521], ["Ge", 0.7475, 0.9951, 0.3527], ["Si", 0.5009, 0.7554, 0.3537], ["Ge", 0.7514, 0.499, 0.3515], ["Si", 0.1236, 0.1264, 0.3074], ["Si", 0.3764, 0.3736, 0.3074], ["Si", 0.1236, 0.6264, 0.3074], ["Si", 0.3764, 0.8736, 0.3074], ["Si", 0.6236, 0.1264, 0.3074], ["Si", 0.8764, 0.3736, 0.3074], ["Si", 0.6236, 0.6264, 0.3074], ["Si", 0.8764, 0.8736, 0.3074], ["Si", 0.9986, 0.0014, 0.2644], ["Si", 0.2514, 0.2486, 0.2644], ["Si", 0.9986, 0.5014, 0.2644], ["Si", 0.2514, 0.7486, 0.2644], ["Si", 0.4986, 0.0014, 0.2644], ["Si", 0.7514, 0.2486, 0.2644], ["Si", 0.4986, 0.5014, 0.2644], ["Si", 0.7514, 0.7486, 0.2644], ["Ge", 0.1236, 0.3736, 0.2205], ["Si", 0.3764, 0.1264, 0.2205], ["Ge", 0.1236, 0.8736, 0.2205], ["Si", 0.3764, 0.6264, 0.2205], ["Ge", 0.6236, 0.3736, 0.2205], ["Si", 0.8764, 0.1264, 0.2205], ["Ge", 0.6236, 0.8736, 0.2205], ["Si", 0.8764, 0.6264, 0.2205], ["Si", 0.9986, 0.2486, 0.1756], ["Ge", 0.2514, 0.0014, 0.1756], ["Si", 0.9986, 0.7486, 0.1756], ["Ge", 0.2514, 0.5014, 0.1756], ["Si", 0.4986, 0.2486, 0.1756], ["Ge", 0.7514, 0.0014, 0.1756], ["Si", 0.4986, 0.7486, 0.1756], ["Ge", 0.7514, 0.5014, 0.1756], ["Si", 0.1236, 0.1264, 0.1317], ["Si", 0.3764, 0.3736, 0.1317], ["Si", 0.1236, 0.6264, 0.1317], ["Si", 0.3764, 0.8736, 0.1317], ["Si", 0.6236, 0.1264, 0.1317], ["Si", 0.8764, 0.3736, 0.1317], ["Si", 0.6236, 0.6264, 0.1317], ["Si", 0.8764, 0.8736, 0.1317], ["Si", 0.0018, 0.0034, 0.0902], ["Si", 0.257, 0.2461, 0.0889], ["Si", 0.9915, 0.5057, 0.0866], ["Si", 0.2475, 0.7524, 0.0887], ["Si", 0.5017, 0.9935, 0.0893], ["Si", 0.7507, 0.2533, 0.0866], ["Si", 0.5017, 0.4946, 0.0856], ["Si", 0.7529, 0.744, 0.0889], ["Ge", 0.1134, 0.3611, 0.0491], ["Si", 0.3878, 0.1225, 0.0446], ["Ge", 0.1196, 0.8765, 0.0441], ["Si", 0.3694, 0.626, 0.0467], ["Ge", 0.6273, 0.3695, 0.0356], ["Si", 0.8841, 0.1291, 0.0464], ["Ge", 0.6046, 0.8458, 0.0461], ["Si", 0.8627, 0.6271, 0.038], ["Si", 0.0261, 0.2236, 0.9984], ["Ge", 0.2445, 0.0177, 0.9993], ["Si", 0.9621, 0.7943, 1.0], ["Ge", 0.2412, 0.4868, 0.0058], ["Si", 0.5394, 0.1912, 0.9957], ["Ge", 0.7476, 0.9868, 0.0156], ["Si", 0.4719, 0.7112, 0.9878], ["Ge", 0.7236, 0.5177, 0.983], ["O", 0.4889, 0.1731, 0.8563], ["O", 0.1344, 0.1286, 0.9835], ["O", 0.4376, 0.4777, 0.5794], ["O", 0.0365, 0.6667, 0.8854], ["O", 0.4107, 0.5994, 0.803], ["O", 0.5554, 0.9793, 0.5681], ["O", 0.2147, 0.5231, 0.7486], ["Ca", 0.8875, 0.537, 0.673], ["Ti", 0.3917, 0.8413, 0.9176], ["O", 0.5932, 0.6176, 0.6407], ["Ti", 0.1561, 0.6781, 0.9286], ["O", 0.8716, 0.977, 0.788], ["Ca", 0.0179, 0.7697, 0.5162], ["O", 0.8847, 0.8864, 0.7023], ["O", 0.0592, 0.1444, 0.7667], ["O", 0.0945, 0.8993, 0.7372], ["Ca", 0.6285, 0.2651, 0.7947], ["O", 0.2425, 0.2608, 0.4896], ["O", 0.5629, 0.5994, 0.9739], ["Ti", 0.8544, 0.2748, 0.7312], ["Ti", 0.3337, 0.1473, 0.7224], ["Ca", 0.2923, 0.4546, 0.5246], ["Ti", 0.9363, 0.3306, 0.5126], ["Ti", 0.473, 0.316, 0.5922], ["O", 0.2562, 0.565, 0.8815], ["O", 0.2624, 0.1294, 0.8684], ["O", 0.2022, 0.049, 0.5641], ["Ti", 0.8829, 0.0292, 0.8442], ["O", 0.2529, 0.7957, 0.4898], ["O", 0.0052, 0.4876, 0.798], ["O", 0.4369, 0.2599, 0.6441], ["O", 0.0644, 0.9618, 0.646], ["O", 0.3248, 0.9306, 0.7185], ["O", 0.4385, 0.4728, 0.4797], ["Ti", 0.2547, 0.9036, 0.7743], ["Ti", 0.5885, 0.2395, 0.6746], ["Ca", 0.808, 0.7587, 0.7603], ["Ti", 0.0564, 0.7968, 0.8479], ["Ca", 0.1546, 0.3549, 0.6975], ["O", 0.8465, 0.2845, 0.7906], ["O", 0.5952, 0.7387, 0.7576], ["O", 0.5115, 0.7323, 0.5591], ["O", 0.1327, 0.6716, 0.5692], ["Ca", 0.8606, 0.0166, 0.643], ["O", 0.1363, 0.9464, 0.8205], ["Ti", 0.3393, 0.8302, 0.6682], ["Ti", 0.5841, 0.6471, 0.7008], ["O", 0.9651, 0.3864, 0.8703], ["Ca", 0.3639, 0.8892, 0.5455], ["O", 0.9575, 0.7207, 0.8092], ["O", 0.1383, 0.547, 0.9631], ["O", 0.9889, 0.3008, 0.9581], ["O", 0.0556, 0.7754, 0.9598], ["Ti", 0.3116, 0.676, 0.846], ["Ti", 0.1534, 0.1132, 0.8199], ["Ca", 0.6954, 0.8206, 0.5455], ["O", 0.3305, 0.6845, 0.6239], ["O", 0.0956, 0.376, 0.5473], ["O", 0.1852, 0.7219, 0.8035], ["O", 0.9008, 0.896, 0.5638], ["O", 0.9431, 0.9004, 0.8718], ["O", 0.4814, 0.522, 0.7208], ["O", 0.0092, 0.1763, 0.5222], ["O", 0.6884, 0.3003, 0.7204], ["Ti", 0.3993, 0.1103, 0.9055], ["O", 0.348, 0.3488, 0.887], ["Ti", 0.5658, 0.708, 0.8166], ["O", 0.2894, 0.084, 0.7788], ["O", 0.4459, 0.3623, 0.8004], ["O", 0.8945, 0.1271, 0.7062], ["Ti", 0.9733, 0.0181, 0.7437], ["O", 0.8069, 0.7436, 0.49], ["Ti", 0.5935, 0.0833, 0.53], ["O", 0.3242, 0.4011, 0.9696], ["O", 0.1761, 0.2965, 0.8209], ["Ti", 0.476, 0.6297, 0.6009], ["Ti", 0.1836, 0.0558, 0.6288], ["Ca", 0.5238, 0.9281, 0.7425], ["O", 0.7362, 0.0828, 0.8617], ["O", 0.9599, 0.3871, 0.7164], ["O", 0.1253, 0.1112, 0.443], ["O", 0.9935, 0.6653, 0.7258], ["O", 0.864, 0.3712, 0.5623], ["O", 0.1004, 0.4773, 0.6342], ["Ti", 0.3767, 0.4744, 0.761], ["Ti", 0.3491, 0.2762, 0.8395], ["O", 0.1209, 0.6284, 0.4555], ["Ti", 0.0811, 0.6108, 0.772], ["O", 0.6364, 0.8567, 0.8314], ["O", 1.0, 0.1495, 0.8468], ["O", 0.4698, 0.1976, 0.949], ["O", 0.7414, 0.6251, 0.7083], ["Ti", 0.0209, 0.3579, 0.6012], ["O", 0.6273, 0.6184, 0.4547], ["O", 0.6197, 0.1427, 0.4539], ["O", 0.6506, 0.0959, 0.9868], ["O", 0.1041, 0.2169, 0.6085], ["O", 0.8827, 0.3339, 0.6371], ["O", 0.9767, 0.9591, 0.484], ["O", 0.2325, 0.7995, 0.8858], ["O", 0.4962, 0.7951, 0.6831], ["O", 0.1908, 0.75, 0.6772], ["Ti", 0.9979, 0.3264, 0.8215], ["O", 0.5081, 0.8336, 0.9599], ["O", 0.5928, 0.0678, 0.7891], ["O", 0.7367, 0.0099, 0.5131], ["O", 0.4744, 0.9674, 0.8878], ["O", 0.4711, 0.0104, 0.491], ["O", 0.9654, 0.4671, 0.4796], ["O", 0.3169, 0.9471, 0.6279], ["O", 0.3879, 0.8514, 0.7976], ["Ca", 0.1412, 0.3706, 0.9181], ["O", 0.6332, 0.3597, 0.6284], ["Ti", 0.5937, 0.0145, 0.8422], ["Ti", 0.0266, 0.8034, 0.6889], ["Ca", 0.4322, 0.5044, 0.9232], ["Ti", 0.7561, 0.2702, 0.6029], ["O", 0.6853, 0.6088, 0.8276], ["O", 0.8372, 0.1295, 0.5809], ["Ca", 0.8756, 0.5706, 0.8553], ["Ti", 0.147, 0.6473, 0.6232], ["O", 0.3111, 0.9866, 0.9451], ["O", 0.3413, 0.6965, 0.9531], ["O", 0.3289, 0.2697, 0.5649], ["O", 0.4572, 0.7217, 0.8733], ["O", 0.4949, 0.1265, 0.7094], ["O", 0.9909, 0.7026, 0.6414], ["O", 0.6947, 0.1474, 0.6463], ["O", 0.325, 0.308, 0.7327], ["Ti", 0.8916, 0.0337, 0.5345], ["O", 0.2188, 0.1449, 0.6796], ["Ti", 0.1794, 0.2034, 0.5456], ["O", 0.8052, 0.2709, 0.4814], ["O", 0.5994, 0.2339, 0.5598], ["O", 0.8561, 0.8907, 0.9855]]}, "definitions": "The barrier for holes is the channel's valence edge less the insulator's, and that for electrons is the insulator's conduction edge less the channel's. By our own rule, the glass's valence edge passes over one filled level for every 20 anions, which in oxides usually puts it 0.2 to 0.7 eV under the highest, and with nitrogen can put it further. Its conduction edge passes over up to as many empty levels that are spread over fewer than ten atoms.", "run_times": ["r²SCAN and HSE06 on the channel's crystal in our DFT code (8 atoms): 120 s on 16 vCPUs (Intel Xeon).", "melt, quench and vibrations of the glass with PET-MAD, 6 runs (108 atoms): 1,785 to 2,761 s each on 4 vCPUs (AMD EPYC).", "r²SCAN relaxation of the glass in our DFT code, 6 runs (108 atoms): 298 to 961 s each on 16 vCPUs (Intel Xeon).", "levels of the glass in our DFT code, once with HSE06 and twice with dielectric-dependent PBE0, 6 runs (108 atoms): 415 to 753 s each on 16 vCPUs (Intel Xeon).", "melt and quench of the insulator on the channel with PET-MAD, 10 runs (223 atoms): 451 to 1,627 s each on 16 vCPUs (AMD EPYC, Intel Xeon).", "r²SCAN relaxation of the stack in our DFT code, 10 runs (223 atoms): 188 to 380 s each on 16 vCPUs (AMD EPYC, Intel Xeon)."]}